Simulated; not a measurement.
{"formula": "Ba3V2O8", "space_group": "R-3m", "property": "large polarons", "method": {"name": "r²SCAN, by Fröhlich's model and Feynman's solution of it, from the band masses, the Born charges and the vibrations at Γ", "program": "dft", "known_error": "In our tests on six simple semiconductors and halides, the electrons' coupling lay within 20% of the value that follows from measurements in five (listed by Devreese, arXiv:cond-mat/0004497) and was half of it in CuCl (whose measured phonon we took from memory), and holes, edges of d or f bands and compounds of Pb, Bi or Po weren't tested."}, "notes": ["Masses are in electron masses, at the polar phonons' energy from each band edge, and α is the Fröhlich coupling. The model leaves out short-range forces, which can trap a carrier whatever its α.", "Here k is in the reciprocal vectors of the cell that is given.", "The remaining notes are on the crystal's structure and ground state.", "In our tests on thirteen oxides of pentavalent V, the gap in r²SCAN was from 13% narrower than the measured one to 30% wider, and more often wider."], "caution": "Some of these results are doubtful; see the notes after them.", "structure": {"cell": {"a": 5.79, "c": 21.345}, "sites": [["Ba", "3a", 0, 0, 0], ["Ba", "6c", 0, 0, 0.2051], ["V", "6c", 0, 0, 0.4072], ["O", "6c", 0, 0, 0.3277], ["O", "18h", 0.161, 0.839, 0.5657]], "relaxed_in": "r²SCAN", "starting_structure": "a measured one from the Crystallography Open Database"}, "values": {"electron_frohlich_coupling": 7.19, "electron_polaron_binding_meV": null, "electron_polaron_mass_m_e": null, "hole_frohlich_coupling": 7.88, "hole_polaron_binding_meV": null, "hole_polaron_mass_m_e": null, "mean_longitudinal_polar_phonon_meV": 34}, "ground_state": {"method": "r²SCAN", "program": "dft", "energy_above_hull_meV_per_atom": 0, "magnetic_order": "none"}, "notes_on_the_results": {"notes": ["ε∞ is 3.68 and ε₀ is 19.4, and 1/ε∞ − 1/ε₀, as a mean over directions, is 0.217. The longitudinal polar modes that screen most lie between 15 and 113 meV. One mean stands for them only roughly.", "Electrons, at the zone-boundary point k = (0.5, 0, 0.5): the conductivity mass is 2.2, and α uses ⟨√m⟩² = 2.3. Summed over the polar modes, α is 7.19, and with a mean phonon of 34 meV the length √(ħ/2mω) is 7.0 Å. The polaron is bound by 286 meV, and its mass is 45. The polaron's binding and mass count as no value, since so strongly coupled a carrier may well trap itself and hop, which a large polaron's model doesn't describe.", "Holes, at the zone-boundary point k = (0, 0, 1.5): the conductivity mass is 2.7, and α uses ⟨√m⟩² = 2.7, over 2 bands. Summed over the polar modes, α is 7.88, and with a mean phonon of 34 meV the length √(ħ/2mω) is 6.4 Å. The polaron is bound by 322 meV, and its mass is 110. The bands' mixing, which is left out, would make the polaron heavier. By direction and band, the masses run from about 1.5 to 6.5 or more, so one mass stands for them only roughly. The polaron's binding and mass count as no value, since so strongly coupled a carrier may well trap itself and hop, which a large polaron's model doesn't describe."]}, "run_times": {"this_property": ["r²SCAN DFPT Γ-point phonons, permittivity and Born charges with their ground state (13 atoms, 4×4×4 k-mesh, 4×4×4 k-mesh for the field's response in a reduced basis): 2.5 min on 16 vCPUs (AMD EPYC).", "r²SCAN single point with band energies (13 atoms, 4×4×4 k-mesh, bands at 98 k-points): 7 s on 16 vCPUs (Intel Xeon).", "r²SCAN single point with band energies (13 atoms, 4×4×4 k-mesh, bands at 56 k-points): 20 s on 4 vCPUs (Intel Xeon).", "Together these used 43 vCPU-minutes."]}}